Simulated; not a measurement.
{"series": "SiH2F* → SiHF* + H*, on the clean faces of conductors", "what_changes": "the face", "about": "These values are gathered from the members' own records, and the series may have further members that aren't given here. A pair of members is compared in the methods that have both. The methods disagree on it if two put it in opposite orders, each by more than any stated margin, and it's otherwise too close to tell if one is within that margin. Signs are counted likewise. A percentage is null where the mean size is within the margin. Agreement between methods doesn't show that they're right.", "quantities": [{"quantity": "the reaction's energy, in eV", "methods_and_checks": ["Plane-wave PAW DFT. rev-vdW-DF2 made the structures and vibrations, from starts that learned potentials proposed, and r²SCAN+rVV10, optB88-vdW and RPBE are single points on those structures. optB88-vdW is close kin to rev-vdW-DF2, so their agreement shows little, and RPBE has no dispersion, so it binds large fragments too weakly. A star marks what is adsorbed. Each fragment is alone in its cell on a clean face, where a film that grows is crowded and rough. Energies are electronic, with no zero-point energy unless they say so. Against 9 binding energies of H, O and small molecules on Ru, Rh and Ir, derived from measurements, the mean absolute error was 0.33 eV (29% of the mean size) in rev-vdW-DF2, 0.49 (43%) in r²SCAN+rVV10, 0.33 (29%) in optB88-vdW and 0.29 (25%) in RPBE. In rev-vdW-DF2, all of them were too strong. RPBE's error is mostly that of NH₃ and two alkanes, which it binds too weakly or not at all. In rev-vdW-DF2, 7 differences between them of over 0.2 eV (0.61 on average) were 25% off, and 100% had the right sign. So rev-vdW-DF2 missed our pass mark (0.2 eV and 25%, with differences under 50% off and 85% right in sign). Trends between faces are barely tested. No measured case had a halogen, a precursor or a large ligand, or was on Mo or a compound."], "members": [{"member": "C49-TiSi₂(021)", "rev-vdW-DF2": -0.13, "r²SCAN+rVV10": -0.25, "optB88-vdW": -0.09, "RPBE": -0.19}, {"member": "C54-TiSi₂(111)", "rev-vdW-DF2": -0.3, "r²SCAN+rVV10": -0.32, "optB88-vdW": -0.26, "RPBE": -0.32}, {"member": "C54-TiSi₂(131)", "rev-vdW-DF2": 0.11, "r²SCAN+rVV10": 0.12, "optB88-vdW": 0.12, "RPBE": 0.14}, {"member": "CoSi(100)", "rev-vdW-DF2": 0.25, "r²SCAN+rVV10": 0.21, "optB88-vdW": 0.3, "RPBE": 0.27}, {"member": "CoSi₂(110)", "rev-vdW-DF2": 0.09, "r²SCAN+rVV10": 0.03, "optB88-vdW": 0.12, "RPBE": 0.13}, {"member": "CoSi₂(111)", "rev-vdW-DF2": -0.32, "r²SCAN+rVV10": -0.53, "optB88-vdW": -0.23, "RPBE": -0.33}, {"member": "CsCl-type RuSi(110)", "rev-vdW-DF2": 0.24, "r²SCAN+rVV10": 0.31, "optB88-vdW": 0.24, "RPBE": 0.28}, {"member": "HfSi(210)", "rev-vdW-DF2": 0.11, "r²SCAN+rVV10": 0.18, "optB88-vdW": 0.07, "RPBE": 0.21}, {"member": "Ir(111)", "rev-vdW-DF2": -1.12, "r²SCAN+rVV10": -1.27, "optB88-vdW": -1.01, "RPBE": -1.02}, {"member": "Ir(211)", "note": "SiH2F* has a pose 0.61 eV lower in rev-vdW-DF2 that counts as broken, though its Si–H distance is only 2.14 Å, so its energy depends on where a bond is taken to end.", "rev-vdW-DF2": -1.43, "r²SCAN+rVV10": -1.56, "optB88-vdW": -1.31, "RPBE": -1.35}, {"member": "IrSi(011)", "rev-vdW-DF2": -0.31, "r²SCAN+rVV10": -0.41, "optB88-vdW": -0.26, "RPBE": -0.24}, {"member": "MnP-type RhSi(011)", "rev-vdW-DF2": -0.17, "r²SCAN+rVV10": -0.18, "optB88-vdW": -0.22, "RPBE": -0.18}, {"member": "Mo(110)", "rev-vdW-DF2": -0.38, "r²SCAN+rVV10": -0.41, "optB88-vdW": -0.38, "RPBE": -0.37}, {"member": "Mo(111)", "rev-vdW-DF2": -0.14, "r²SCAN+rVV10": -0.15, "optB88-vdW": -0.14, "RPBE": -0.15}, {"member": "Mo(321)", "rev-vdW-DF2": -0.36, "r²SCAN+rVV10": -0.39, "optB88-vdW": -0.36, "RPBE": -0.39}, {"member": "Mo₃Si(110)", "rev-vdW-DF2": 0.12, "r²SCAN+rVV10": 0.05, "optB88-vdW": 0.23, "RPBE": 0.2}, {"member": "Mo₅Si₃(110)", "rev-vdW-DF2": -0.02, "r²SCAN+rVV10": -0.01, "optB88-vdW": -0.01, "RPBE": -0.01}, {"member": "NbSi₂(10-12)", "note": "SiHF* moves an atom of the slab by 1.15 Å, so it doesn't simply lie on the face as that was cut.", "rev-vdW-DF2": -0.44, "r²SCAN+rVV10": -0.44, "optB88-vdW": -0.37, "RPBE": -0.31}, {"member": "NiSi(010)", "rev-vdW-DF2": -0.54, "r²SCAN+rVV10": -0.65, "optB88-vdW": -0.61, "RPBE": -0.55}, {"member": "NiSi(111)", "rev-vdW-DF2": -0.55, "r²SCAN+rVV10": -0.66, "optB88-vdW": -0.48, "RPBE": -0.5}, {"member": "NiSi₂(111)", "rev-vdW-DF2": 0.05, "r²SCAN+rVV10": 0.04, "optB88-vdW": 0.08, "RPBE": 0.06}, {"member": "Pt(111)", "rev-vdW-DF2": -1.12, "r²SCAN+rVV10": -1.32, "optB88-vdW": -0.97, "RPBE": -0.98}, {"member": "PtSi(011)", "rev-vdW-DF2": -0.37, "r²SCAN+rVV10": -0.41, "optB88-vdW": -0.31, "RPBE": -0.24}, {"member": "Rh(211)", "rev-vdW-DF2": -0.77, "r²SCAN+rVV10": -0.98, "optB88-vdW": -0.6, "RPBE": -0.55}, {"member": "Ru(0001)", "note": "SiHF* is 0.67 eV higher in rev-vdW-DF2 in the lowest pose found with no bond past the usual limit.", "rev-vdW-DF2": -0.19, "r²SCAN+rVV10": -0.16, "optB88-vdW": -0.17, "RPBE": -0.16}, {"member": "TaSi₂(10-12)", "note": "SiHF* moves an atom of the slab by 1.16 Å, so it doesn't simply lie on the face as that was cut.", "rev-vdW-DF2": -0.35, "r²SCAN+rVV10": -0.37, "optB88-vdW": -0.28, "RPBE": -0.21}, {"member": "Ti₅Si₃(0001)", "note": "SiH2F* has no spin in r²SCAN+rVV10, which would make the slab a stronger magnet. Its energy includes rev-vdW-DF2's change with spin less the clean slab's, of -0.01 eV. SiH2F* had the program's warning on its electronic state: unconfirmed state. SiHF* has no spin in r²SCAN+rVV10, which would make the slab a stronger magnet. Its energy includes rev-vdW-DF2's change with spin less the clean slab's, of -0.01 eV. SiHF* had the program's warning on its electronic state: unconfirmed state. H* has no spin in r²SCAN+rVV10, which would make the slab a stronger magnet. Its energy includes rev-vdW-DF2's change with spin less the clean slab's, of -0.03 eV. H* had the program's warning on its electronic state: changed order, unconfirmed state.", "rev-vdW-DF2": -0.67, "r²SCAN+rVV10": -0.68, "optB88-vdW": -0.68, "RPBE": -0.5}, {"member": "W(110)", "rev-vdW-DF2": -0.37, "r²SCAN+rVV10": -0.45, "optB88-vdW": -0.34, "RPBE": -0.39}, {"member": "ZrSi₂(021)", "rev-vdW-DF2": -0.26, "r²SCAN+rVV10": -0.37, "optB88-vdW": -0.2, "RPBE": -0.31}, {"member": "hexagonal MoSi₂(10-11)", "note": "SiH2F* moves an atom of the slab by 0.94 Å, so it doesn't simply lie on the face as that was cut. SiH2F* has a pose 0.16 eV lower in rev-vdW-DF2 that counts as broken, though its Si–H distance is only 2.20 Å, so its energy depends on where a bond is taken to end.", "rev-vdW-DF2": -0.54, "r²SCAN+rVV10": -0.6, "optB88-vdW": -0.59, "RPBE": -0.64}, {"member": "tetragonal MoSi₂(110)", "rev-vdW-DF2": -0.07, "r²SCAN+rVV10": -0.12, "optB88-vdW": -0.02, "RPBE": 0.0}, {"member": "tetragonal MoSi₂(112)", "rev-vdW-DF2": -0.32, "r²SCAN+rVV10": -0.44, "optB88-vdW": -0.25, "RPBE": -0.16}, {"member": "tetragonal WSi₂(112)", "note": "SiHF* moves distant atoms of the slab by up to 0.45 Å, so its energy may include a change of the face itself.", "rev-vdW-DF2": -0.39, "r²SCAN+rVV10": -0.51, "optB88-vdW": -0.31, "RPBE": -0.23}, {"member": "δ-Ni₂Si(100)", "rev-vdW-DF2": 0.32, "r²SCAN+rVV10": 0.41, "optB88-vdW": 0.34, "RPBE": 0.3}], "agreement": {"margin": 0.05, "all methods but RPBE": {"on_each_member's_sign": {"agree": 29, "disagree": 0, "too_close_to_tell": 5}, "on_each_pair's_order": {"agree": 464, "disagree": 14, "too_close_to_tell": 83}}, "all methods": {"on_each_member's_sign": {"agree": 29, "disagree": 0, "too_close_to_tell": 5}, "on_each_pair's_order": {"agree": 447, "disagree": 31, "too_close_to_tell": 83}}, "r²SCAN+rVV10 against rev-vdW-DF2": {"on_each_member's_sign": {"agree": 30, "disagree": 0, "too_close_to_tell": 4}, "on_each_pair's_order": {"agree": 482, "disagree": 3, "too_close_to_tell": 76}, "mean_difference": -0.0574, "mean_absolute_difference_as_percent_of_the_mean_size": 19.4, "mean_absolute_difference_in_changes_between_members_as_percent_of_their_mean_size": 20.0}, "optB88-vdW against rev-vdW-DF2": {"on_each_member's_sign": {"agree": 31, "disagree": 0, "too_close_to_tell": 3}, "on_each_pair's_order": {"agree": 486, "disagree": 1, "too_close_to_tell": 74}, "mean_difference": 0.0409, "mean_absolute_difference_as_percent_of_the_mean_size": 14.2, "mean_absolute_difference_in_changes_between_members_as_percent_of_their_mean_size": 14.4}, "RPBE against rev-vdW-DF2": {"on_each_member's_sign": {"agree": 31, "disagree": 0, "too_close_to_tell": 3}, "on_each_pair's_order": {"agree": 469, "disagree": 12, "too_close_to_tell": 80}, "mean_difference": 0.0485, "mean_absolute_difference_as_percent_of_the_mean_size": 18.0, "mean_absolute_difference_in_changes_between_members_as_percent_of_their_mean_size": 20.1}}}, {"quantity": "the barrier, as the rise from the reactants to the highest of them, the top and the products, in eV", "methods_and_checks": ["Plane-wave PAW DFT. rev-vdW-DF2 made the structures and vibrations, from starts that learned potentials proposed, and r²SCAN+rVV10, optB88-vdW and RPBE are single points on those structures. optB88-vdW is close kin to rev-vdW-DF2, so their agreement shows little, and RPBE has no dispersion, so it binds large fragments too weakly. A star marks what is adsorbed. Each fragment is alone in its cell on a clean face, where a film that grows is crowded and rough. Energies are electronic, with no zero-point energy unless they say so. Against 15 barriers of small molecules on Ru, Rh, Ir and NiAl, derived from measurements (three are those of functionals that match molecular beams, one of them RPBE), the mean absolute error was 0.41 eV (46% of the mean size) in rev-vdW-DF2, 0.50 (55%) in r²SCAN+rVV10, 0.35 (39%) in optB88-vdW and 0.16 (18%) in RPBE. On average rev-vdW-DF2 put the 7 from the gas 0.56 eV (77%) too low, the 5 splittings on the surface 0.29 eV (31%) too low and the 3 recombinations 0.28 eV (22%) too high. In rev-vdW-DF2, 29 differences between them of over 0.2 eV (0.87 on average) were 58% off, and 86% had the right sign. So rev-vdW-DF2 missed our pass mark (0.2 eV and 25%, with differences under 50% off and 85% right in sign). RPBE met it. Trends between faces are barely tested. No measured case had a halogen, a precursor or a large ligand, or was on Mo or a silicide."], "members": [{"member": "C49-TiSi₂(021)", "note": "The top moves an atom of the slab by 0.97 Å, so it doesn't simply lie on the face as that was cut.", "rev-vdW-DF2": 0.42, "r²SCAN+rVV10": 0.44, "optB88-vdW": 0.5, "RPBE": 0.53}, {"member": "C54-TiSi₂(111)", "rev-vdW-DF2": 0.2, "r²SCAN+rVV10": 0.2, "optB88-vdW": 0.28, "RPBE": 0.19}, {"member": "C54-TiSi₂(131)", "rev-vdW-DF2": 0.55, "r²SCAN+rVV10": 0.59, "optB88-vdW": 0.55, "RPBE": 0.57}, {"member": "CoSi(100)", "rev-vdW-DF2": 0.29, "r²SCAN+rVV10": 0.27, "optB88-vdW": 0.33, "RPBE": 0.27}, {"member": "CoSi₂(110)", "rev-vdW-DF2": 0.13, "r²SCAN+rVV10": 0.16, "optB88-vdW": 0.14, "RPBE": 0.13}, {"member": "CoSi₂(111)", "rev-vdW-DF2": 0.17, "r²SCAN+rVV10": 0.04, "optB88-vdW": 0.24, "RPBE": 0.18}, {"member": "CsCl-type RuSi(110)", "rev-vdW-DF2": 0.54, "r²SCAN+rVV10": 0.66, "optB88-vdW": 0.57, "RPBE": 0.6}, {"member": "HfSi(210)", "rev-vdW-DF2": 0.26, "r²SCAN+rVV10": 0.32, "optB88-vdW": 0.29, "RPBE": 0.27}, {"member": "Ir(111)", "note": "The saddle's mode hardly changes the reacting Si–H distance, so it's mainly another motion, such as a turn, a slide or an approach to the slab.", "rev-vdW-DF2": 0.01, "r²SCAN+rVV10": 0.01, "optB88-vdW": 0.01, "RPBE": 0.01}, {"member": "Ir(211)", "note": "The saddle's mode hardly changes the reacting Si–H distance, so it's mainly another motion, such as a turn, a slide or an approach to the slab. SiH2F* has a pose 0.61 eV lower in rev-vdW-DF2 that counts as broken, though its Si–H distance is only 2.14 Å, so its energy depends on where a bond is taken to end.", "rev-vdW-DF2": 0.12, "r²SCAN+rVV10": 0.15, "optB88-vdW": 0.14, "RPBE": 0.11}, {"member": "IrSi(011)", "note": "On the lowest proposed path DFT found no saddle, and its start relaxed straight to the products. ", "rev-vdW-DF2": 0.33, "r²SCAN+rVV10": 0.31, "optB88-vdW": 0.31, "RPBE": 0.33}, {"member": "MnP-type RhSi(011)", "note": "The saddle's mode hardly changes the reacting Si–H distance, so it's mainly another motion, such as a turn, a slide or an approach to the slab.", "rev-vdW-DF2": 0.17, "r²SCAN+rVV10": 0.15, "optB88-vdW": 0.18, "RPBE": 0.17}, {"member": "Mo(110)", "rev-vdW-DF2": 0.14, "r²SCAN+rVV10": 0.14, "optB88-vdW": 0.14, "RPBE": 0.14}, {"member": "Mo(111)", "rev-vdW-DF2": 0.29, "r²SCAN+rVV10": 0.27, "optB88-vdW": 0.31, "RPBE": 0.3}, {"member": "Mo(321)", "rev-vdW-DF2": 0.07, "r²SCAN+rVV10": 0.07, "optB88-vdW": 0.09, "RPBE": 0.06}, {"member": "Mo₃Si(110)", "rev-vdW-DF2": 0.12, "r²SCAN+rVV10": 0.05, "optB88-vdW": 0.23, "RPBE": 0.2}, {"member": "Mo₅Si₃(110)", "rev-vdW-DF2": 0.65, "r²SCAN+rVV10": 0.61, "optB88-vdW": 0.68, "RPBE": 0.59}, {"member": "NbSi₂(10-12)", "note": "Further bonds part past its top. SiHF* moves an atom of the slab by 1.15 Å, so it doesn't simply lie on the face as that was cut.", "rev-vdW-DF2": 0.11, "r²SCAN+rVV10": 0.14, "optB88-vdW": 0.32, "RPBE": 0.12}, {"member": "NiSi(010)", "note": "On a rigid slab the saddle has no imaginary mode, so its lowest one is left out of the rates. ", "rev-vdW-DF2": 0.17, "r²SCAN+rVV10": 0.22, "optB88-vdW": 0.09, "RPBE": 0.16}, {"member": "NiSi(111)", "rev-vdW-DF2": 0.41, "r²SCAN+rVV10": 0.3, "optB88-vdW": 0.55, "RPBE": 0.5}, {"member": "NiSi₂(111)", "rev-vdW-DF2": 0.67, "r²SCAN+rVV10": 0.71, "optB88-vdW": 0.74, "RPBE": 0.72}, {"member": "Pt(111)", "note": "The saddle's mode hardly changes the reacting Si–H distance, so it's mainly another motion, such as a turn, a slide or an approach to the slab.", "rev-vdW-DF2": 0.02, "r²SCAN+rVV10": 0.01, "optB88-vdW": 0.04, "RPBE": 0.04}, {"member": "PtSi(011)", "rev-vdW-DF2": 0.42, "r²SCAN+rVV10": 0.5, "optB88-vdW": 0.5, "RPBE": 0.65}, {"member": "Rh(211)", "note": "The Si–H distance is already 1.94 Å in the minimum before this saddle, as such a bond is stretched in the reactant too. ", "rev-vdW-DF2": 0.0, "r²SCAN+rVV10": 0.01, "optB88-vdW": 0.0, "RPBE": 0.01}, {"member": "Ru(0001)", "note": "SiHF* is 0.67 eV higher in rev-vdW-DF2 in the lowest pose found with no bond past the usual limit.", "rev-vdW-DF2": 0.01, "r²SCAN+rVV10": 0.02, "optB88-vdW": 0.01, "RPBE": 0.02}, {"member": "TaSi₂(10-12)", "note": "SiHF* moves an atom of the slab by 1.16 Å, so it doesn't simply lie on the face as that was cut. The top moves an atom of the slab by 1.19 Å, so it doesn't simply lie on the face as that was cut.", "rev-vdW-DF2": 0.19, "r²SCAN+rVV10": 0.25, "optB88-vdW": 0.27, "RPBE": 0.32}, {"member": "Ti₅Si₃(0001)", "note": "SiH2F* has no spin in r²SCAN+rVV10, which would make the slab a stronger magnet. Its energy includes rev-vdW-DF2's change with spin less the clean slab's, of -0.01 eV. SiH2F* had the program's warning on its electronic state: unconfirmed state. SiHF* has no spin in r²SCAN+rVV10, which would make the slab a stronger magnet. Its energy includes rev-vdW-DF2's change with spin less the clean slab's, of -0.01 eV. SiHF* had the program's warning on its electronic state: unconfirmed state. H* has no spin in r²SCAN+rVV10, which would make the slab a stronger magnet. Its energy includes rev-vdW-DF2's change with spin less the clean slab's, of -0.03 eV. H* had the program's warning on its electronic state: changed order, unconfirmed state. The top has no spin in r²SCAN+rVV10, which would make the slab a stronger magnet. Its energy includes rev-vdW-DF2's change with spin less the clean slab's, of -0.01 eV. The top had the program's warning on its electronic state: unconfirmed state.", "rev-vdW-DF2": 0.51, "r²SCAN+rVV10": 0.63, "optB88-vdW": 0.5, "RPBE": 0.75}, {"member": "W(110)", "rev-vdW-DF2": 0.04, "r²SCAN+rVV10": 0.04, "optB88-vdW": 0.05, "RPBE": 0.03}, {"member": "ZrSi₂(021)", "rev-vdW-DF2": 0.54, "r²SCAN+rVV10": 0.54, "optB88-vdW": 0.61, "RPBE": 0.67}, {"member": "hexagonal MoSi₂(10-11)", "note": "SiH2F* moves an atom of the slab by 0.94 Å, so it doesn't simply lie on the face as that was cut. SiH2F* has a pose 0.16 eV lower in rev-vdW-DF2 that counts as broken, though its Si–H distance is only 2.20 Å, so its energy depends on where a bond is taken to end.", "rev-vdW-DF2": 0.02, "r²SCAN+rVV10": 0.06, "optB88-vdW": 0.09, "RPBE": 0.0}, {"member": "tetragonal MoSi₂(110)", "rev-vdW-DF2": 0.34, "r²SCAN+rVV10": 0.33, "optB88-vdW": 0.36, "RPBE": 0.36}, {"member": "tetragonal MoSi₂(112)", "note": "On the lowest proposed path DFT couldn't converge this step's saddle, so the barrier is only an estimate, which may be too high or too low. ", "rev-vdW-DF2": 0.51, "r²SCAN+rVV10": 0.51, "optB88-vdW": 0.6, "RPBE": 0.72}, {"member": "tetragonal WSi₂(112)", "note": "SiHF* moves distant atoms of the slab by up to 0.45 Å, so its energy may include a change of the face itself.", "rev-vdW-DF2": 0.51, "r²SCAN+rVV10": 0.58, "optB88-vdW": 0.58, "RPBE": 0.62}, {"member": "δ-Ni₂Si(100)", "rev-vdW-DF2": 0.32, "r²SCAN+rVV10": 0.41, "optB88-vdW": 0.35, "RPBE": 0.3}], "agreement": {"margin": 0.05, "all methods but RPBE": {"on_each_member's_sign": {"agree": 26, "disagree": 0, "too_close_to_tell": 8}, "on_each_pair's_order": {"agree": 401, "disagree": 16, "too_close_to_tell": 144}}, "all methods": {"on_each_member's_sign": {"agree": 26, "disagree": 0, "too_close_to_tell": 8}, "on_each_pair's_order": {"agree": 387, "disagree": 29, "too_close_to_tell": 145}}, "r²SCAN+rVV10 against rev-vdW-DF2": {"on_each_member's_sign": {"agree": 26, "disagree": 0, "too_close_to_tell": 8}, "on_each_pair's_order": {"agree": 437, "disagree": 2, "too_close_to_tell": 122}, "mean_difference": 0.0132, "mean_absolute_difference_as_percent_of_the_mean_size": 14.6, "mean_absolute_difference_in_changes_between_members_as_percent_of_their_mean_size": 25.5}, "optB88-vdW against rev-vdW-DF2": {"on_each_member's_sign": {"agree": 28, "disagree": 0, "too_close_to_tell": 6}, "on_each_pair's_order": {"agree": 436, "disagree": 3, "too_close_to_tell": 122}, "mean_difference": 0.0412, "mean_absolute_difference_as_percent_of_the_mean_size": 17.5, "mean_absolute_difference_in_changes_between_members_as_percent_of_their_mean_size": 23.9}, "RPBE against rev-vdW-DF2": {"on_each_member's_sign": {"agree": 28, "disagree": 0, "too_close_to_tell": 6}, "on_each_pair's_order": {"agree": 447, "disagree": 5, "too_close_to_tell": 109}, "mean_difference": 0.0409, "mean_absolute_difference_as_percent_of_the_mean_size": 18.7, "mean_absolute_difference_in_changes_between_members_as_percent_of_their_mean_size": 32.5}}}]}